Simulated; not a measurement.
{"formula": "Ba2BN2Br", "space_group": "R-3m", "property": "band gap", "method": {"name": "HSE06, without phonons or spin–orbit coupling, but for the values that name the coupling", "program": "dft", "known_error": "In our tests on 150 semiconductors to which it gave 1 to 4 eV, HSE06 missed the measured gap by 0.3 eV on average, and was up to about 1 eV too narrow in ionic ones."}, "notes": ["Coordinates of k are in the reciprocal axes of the conventional cell."], "structure": {"cell": {"a": 4.372, "c": 27.261}, "sites": [["Ba", "6c", 0, 0, 0.2529], ["B", "3a", 0, 0, 0], ["N", "6c", 0, 0, 0.0492], ["Br", "3b", 0, 0, 0.5]], "relaxed_in": "r²SCAN+rVV10", "starting_structure": "a calculated one, made by putting other elements into a structure from the Materials Project or the Crystallography Open Database and relaxing it with the learned potential PET-OMat"}, "values": {"band_gap_eV": 3.34, "gap_type": "indirect", "valence_top_at": "zone-boundary point k = (0.5, 0, 0.5)", "conduction_bottom_at": "Γ", "least_direct_gap_eV": 4.06, "least_direct_gap_at": "Γ", "band_gap_with_spin_orbit_eV": 3.34}, "ground_state": {"method": "r²SCAN+rVV10", "program": "dft", "energy_above_hull_meV_per_atom": 0, "band_gap_eV": 2.57, "magnetic_order": "none"}, "notes_on_the_results": {"notes": ["Spin–orbit coupling doesn't change the gap in r²SCAN on this structure, and so is taken not to change HSE06's."]}, "run_times": {"this_property": ["HSE06 single point with band energies (6 atoms, 64 k-points, bands at 2 k-points): 8 s on 16 vCPUs (AMD EPYC).", "r²SCAN single point, 2 runs (6 atoms): 4 s (64 k-points) and 4 s (338 k-points) on 4 vCPUs (AMD EPYC).", "r²SCAN single point with band energies, 2 runs (6 atoms, 64 k-points): 5 s (bands at 19 k-points) and 7 s (bands at 60 k-points) on 4 vCPUs (Intel Xeon).", "r²SCAN+SOC single point with band energies (6 atoms, 64 k-points, with a search for the band edges over many further k-points): 6 s on 16 vCPUs (AMD EPYC).", "Together these used 5.1 vCPU-minutes.", "Of these, the runs added for a study of the band edges with spin–orbit coupling (methods run: r²SCAN, r²SCAN+SOC) used 2.9 vCPU-minutes.", "A calculation may also rest on runs that weren't added for it."]}}